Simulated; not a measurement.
{"formula": "Nb2GaSb3", "space_group": "P-4m2", "property": "Bader charges", "method": {"name": "r²SCAN, with Bader's analysis of the density", "program": "our DFT code", "known_error": "In our tests on over 100 crystals, our DFT code's and VASP's mean charges of an element differed by 0.01 e in the median, and by about 0.3 e at most, in perchlorates, where our DFT code's match a calculation with all the electrons."}, "notes": ["A Bader charge is not an oxidation state: in a salt it's usually smaller, and in an alloy it also counts how the atoms share the space.", "Our own script averages the atoms' charges, and gives any maximum of the density on a bond between two like atoms of a non-metal or metalloid to those atoms.", "Electrons between the atoms, as in an electride, count as an atom's unless the density has a maximum there.", "The values leave out spin–orbit coupling."], "structure": {"cell": {"a": 3.832, "c": 8.357}, "sites": [["Nb", "2g", 0, 0.5, 0.2547], ["Ga", "1a", 0, 0, 0], ["Sb", "1b", 0.5, 0.5, 0], ["Sb", "2g", 0, 0.5, 0.6115]], "relaxed_in": "r²SCAN", "starting_structure": "a calculated one from the Alexandria database"}, "values": {"mean_charges_e": {"Nb": 0.9, "Ga": -0.16, "Sb": -0.55}, "mean_basin_volumes_Å3": {"Nb": 16.1, "Ga": 16.4, "Sb": 24.8}}, "ground_state": {"method": "r²SCAN", "program": "our DFT code", "energy_above_hull_meV_per_atom": 15, "magnetic_order": "none"}, "run_times": {"this_property": ["Our DFT code, r²SCAN single point with Bader charges (6 atoms, 648 k-points): 23 s on 4 vCPUs (AMD EPYC)."]}}